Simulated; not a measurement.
{"formula": "AlCl3", "space_group": "C2/m", "property": "surface energy and band edges", "of": {"face": "(0 1 0)", "termination": "2 Cl, with Al at 0.12 Å beneath it as cut"}, "method": {"name": "r²SCAN+rVV10 on a slab, with HSE06 for the band edges that are marked so", "program": "dft", "known_error": "In our tests on ten faces, ionisation energies were on average 0.4 eV off in HSE06 and 0.8 in r²SCAN, and up to 1.1 and 1.7 too low (MgO), and seven faces' affinities 0.3 and 0.4 eV off on average, and up to 0.9 and 1.2; the surface energy is untested."}, "notes": ["The band edges are the crystal's own, and leave out the face's states in the gap.", "Layers, chains or molecules can stay where the learned potential left them, with forces under the limit, so the outer atoms' moves are unsure.", "The cut breaks 11.6 Al–Cl (2.32 Å) bonds per nm², for the two new faces together.", "The slab is bare and stoichiometric. A learned potential (PET-OMat) chose its cut and starting positions, from which r²SCAN+rVV10 relaxed it, with its middle held. A reconstruction may have been missed.", "The remaining notes are on the crystal's structure and ground state.", "The gap of a halide in r²SCAN+rVV10 is typically 25 to 35% too narrow, by our tests."], "structure": {"cell": {"a": 5.924, "b": 10.254, "c": 6.12, "beta": 108.36}, "sites": [["Al", "4g", 0, 0.1665, 0], ["Cl", "4i", 0.2165, 0, 0.2294], ["Cl", "8j", 0.2478, 0.1783, 0.7727]], "relaxed_in": "r²SCAN+rVV10", "starting_structure": "a measured one from the Crystallography Open Database", "slab": {"atoms": 32, "thickness_A": 20.5, "surface_cell": {"a": 5.92, "b": 6.12, "gamma": 108.4}}}, "values": {"surface_energy_J_per_m2": 0.29, "ionisation_energy_eV": 9.3, "electron_affinity_eV": 3.53, "ionisation_energy_hse06_eV": 9.92, "electron_affinity_hse06_eV": 3.34, "gap_at_face_eV": 4.87, "filled_surface_states_above_valence_top_eV": 0.9, "tensile_surface_stress_averaged_over_directions_N_per_m": 0.1, "outer_atoms_move_out_from_slab_middle_A": {"Cl": 0.74}}, "ground_state": {"method": "r²SCAN+rVV10", "program": "dft", "energy_above_hull_meV_per_atom": 0, "magnetic_order": "none"}, "notes_on_the_results": {"notes": ["Another cut of this face gives 0.32 J/m²."]}, "run_times": {"this_property": ["The learned potential PET-OMat, first guess at the structure, which DFT may not use (8 atoms): 14 s on 4 vCPUs (Intel Xeon).", "The learned potential PET-OMat, screening and relaxations of candidate slabs, 3 runs (at most 128 atoms): from 38 s (1 face) to 5.9 min (16 faces) on 16 vCPUs (AMD EPYC), summing to 7.3 min.", "r²SCAN+rVV10 relaxation in a fixed cell, 2 runs (24 atoms, 9 k-points, cell with vacuum): 15 s (3 steps) and 15 s (4 steps) on 4 vCPUs (Intel Xeon 6975P-C).", "r²SCAN+rVV10 relaxation in a fixed cell (24 atoms, 9 k-points, cell with vacuum, 11 steps): 4 s on one H100 GPU.", "r²SCAN+rVV10 single point, 6 runs: from 8 s (8 atoms, 80 k-points) to 26 s (24 atoms, 16 k-points, cell with vacuum) on 4 vCPUs (Intel Xeon), summing to 95 s.", "r²SCAN+rVV10 relaxation in a fixed cell, 7 runs (9 k-points, cell with vacuum): from 9 s (32 atoms, 2 steps) to 15 s (24 atoms, 7 steps) on 16 vCPUs (AMD EPYC), summing to 83 s.", "r²SCAN+rVV10 single point, 7 runs (16 k-points, cell with vacuum): from 10 s (24 atoms) to 19 s (40 atoms) on 16 vCPUs (AMD EPYC), summing to 96 s.", "r²SCAN+rVV10 single point, 5 runs (24 atoms, cell with vacuum): from 12 s to 16 s (both of those: 6 k-points) on 4 vCPUs (AMD EPYC), summing to 72 s.", "r²SCAN+rVV10 single point with band energies, 5 runs (16 k-points, cell with vacuum): from 26 s (32 atoms, bands at 29 k-points) to 45 s (40 atoms, bands at 29 k-points) on 16 vCPUs (AMD EPYC), summing to 2.8 min.", "r²SCAN+rVV10 single point with band energies, 2 runs (8 atoms, bands at 1 k-point): 5 s (30 k-points) and 5 s (36 k-points) on 4 vCPUs (AMD EPYC).", "HSE06 single point with band energies (8 atoms, 30 k-points, bands at 4 k-points): 13 s on 16 vCPUs (Intel Xeon).", "HSE06 single point, 5 runs (24 atoms, cell with vacuum): from 17 s to 30 s (both of those: 6 k-points) on 16 vCPUs (AMD EPYC), summing to 2.0 min.", "Together these used 4.3 vCPU-hours and 4 s of an H100.", "These runs were for 5 cuts of its faces together."]}}